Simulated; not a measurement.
{"series": "Mn on Ti's site in different crystals", "what_changes": "the host, in order of its band gap", "about": "These values are gathered from the members' own records, and the series may have further members that aren't given here. A pair of members is compared in the methods that have both. The methods disagree on it if two put it in opposite orders, each by more than any stated margin, and it's otherwise too close to tell if one is within that margin. Signs are counted likewise. A percentage is null where the mean size is within the margin. Agreement between methods doesn't show that they're right.", "quantities": [{"quantity": "the donor level, at which it stops being positive, in eV below the conduction-band bottom", "methods_and_checks": ["Each member is one guest atom in a supercell at one k-point, corrected for the cell's size, and usually by a larger cell in r²SCAN, which in narrow gaps has four. With VASP its structures were searched for in PBEsol and relaxed in r²SCAN, with rVV10 where that is named. The hybrids HSE06 and DD-RSH-CAM, in our DFT code, start mainly from those and from each other's, and r²SCAN's levels are set against HSE06's band edges, so the three aren't independent. Spin–orbit coupling is left out. Where an element has several sites, members may be on different ones. A value that isn't settled is left out, and the members' own records have further doubts. On 104 measured levels r²SCAN was 14% of the gap off on average, which passed our mark. It missed on 3d metals on a site and in Ge. On 105 measured levels HSE06 was 13% of the gap off on average, which passed our mark. It missed on 3d metals on a site, on interstitials and in Ge. On 98 measured levels DD-RSH-CAM was 16% of the gap off on average, which passed our mark. It missed on 3d metals on a site, on interstitials, in Ge, on single acceptors, on interstitial hydrogen and on 3d metals. The tests of the method as it's run here weren't blind: the calculation, and our rules for which values count, were refined after results on those cases had been seen, though nothing was fitted to them. In earlier blind tests against measurement, all three passed our mark on hydrogen and missed it on single donors, and r²SCAN passed it on 3d metals and missed it on single acceptors. A level in the gap is never negative, so the tally of signs says nothing here."], "members": [{"member": "PbTiO3 (P4mm)", "note": "None was found in HSE06. It isn't settled in DD-RSH-CAM. It has no larger supercell. It was also given starting structures that our other runs suggested, which other members may have lacked.", "r²SCAN": 3.02}, {"member": "BaTiO3 (P4mm)", "note": "The host is probably unstable at 0 K. It has no larger supercell.", "r²SCAN": 2.71, "HSE06": 2.99, "DD-RSH-CAM": 3.34}, {"member": "TiO2 (I4_1/amd)", "note": "It is (+3/0) in r²SCAN and DD-RSH-CAM. It is (+2/0) in HSE06. It was also given starting structures that our other runs suggested, which other members may have lacked.", "r²SCAN": 2.84, "HSE06": 2.67, "DD-RSH-CAM": 3.06}, {"member": "BaTiO3 (R3m)", "note": "It is (+2/0) in DD-RSH-CAM. It has no larger supercell.", "r²SCAN": 3.13, "HSE06": 3.54, "DD-RSH-CAM": 3.93}], "agreement": {"margin": 0.05, "all methods": {"on_each_member's_sign": {"agree": 3, "disagree": 0}, "on_each_pair's_order": {"agree": 2, "disagree": 1}}, "HSE06 against r²SCAN": {"on_each_member's_sign": {"agree": 3, "disagree": 0}, "on_each_pair's_order": {"agree": 2, "disagree": 1}, "mean_difference": 0.173, "mean_absolute_difference_as_percent_of_the_mean_size": 9.9, "mean_absolute_difference_in_changes_between_members_as_percent_of_their_mean_size": 138.1}, "DD-RSH-CAM against r²SCAN": {"on_each_member's_sign": {"agree": 3, "disagree": 0}, "on_each_pair's_order": {"agree": 2, "disagree": 1}, "mean_difference": 0.55, "mean_absolute_difference_as_percent_of_the_mean_size": 19.0, "mean_absolute_difference_in_changes_between_members_as_percent_of_their_mean_size": 138.1}}}, {"quantity": "the acceptor level, at which it turns negative, in eV above the valence-band top", "methods_and_checks": ["Each member is one guest atom in a supercell at one k-point, corrected for the cell's size, and usually by a larger cell in r²SCAN, which in narrow gaps has four. With VASP its structures were searched for in PBEsol and relaxed in r²SCAN, with rVV10 where that is named. The hybrids HSE06 and DD-RSH-CAM, in our DFT code, start mainly from those and from each other's, and r²SCAN's levels are set against HSE06's band edges, so the three aren't independent. Spin–orbit coupling is left out. Where an element has several sites, members may be on different ones. A value that isn't settled is left out, and the members' own records have further doubts. On 104 measured levels r²SCAN was 14% of the gap off on average, which passed our mark. It missed on 3d metals on a site and in Ge. On 105 measured levels HSE06 was 13% of the gap off on average, which passed our mark. It missed on 3d metals on a site, on interstitials and in Ge. On 98 measured levels DD-RSH-CAM was 16% of the gap off on average, which passed our mark. It missed on 3d metals on a site, on interstitials, in Ge, on single acceptors, on interstitial hydrogen and on 3d metals. The tests of the method as it's run here weren't blind: the calculation, and our rules for which values count, were refined after results on those cases had been seen, though nothing was fitted to them. In earlier blind tests against measurement, all three passed our mark on hydrogen and missed it on single donors, and r²SCAN passed it on 3d metals and missed it on single acceptors. A level in the gap is never negative, so the tally of signs says nothing here."], "members": [{"member": "PbTiO3 (P4mm)", "note": "It isn't settled in DD-RSH-CAM. It has no larger supercell. It was also given starting structures that our other runs suggested, which other members may have lacked.", "r²SCAN": 1.43, "HSE06": 0.97}, {"member": "BaTiO3 (P4mm)", "note": "The host is probably unstable at 0 K. It has no larger supercell.", "r²SCAN": 2.0, "HSE06": 1.5, "DD-RSH-CAM": 1.21}, {"member": "TiO2 (I4_1/amd)", "note": "It was also given starting structures that our other runs suggested, which other members may have lacked.", "r²SCAN": 2.74, "HSE06": 2.27, "DD-RSH-CAM": 2.0}, {"member": "BaTiO3 (R3m)", "note": "It has no larger supercell.", "r²SCAN": 2.28, "HSE06": 1.84, "DD-RSH-CAM": 1.57}], "agreement": {"margin": 0.05, "all methods": {"on_each_member's_sign": {"agree": 4, "disagree": 0}, "on_each_pair's_order": {"agree": 6, "disagree": 0}}, "HSE06 against r²SCAN": {"on_each_member's_sign": {"agree": 4, "disagree": 0}, "on_each_pair's_order": {"agree": 6, "disagree": 0}, "mean_difference": -0.467, "mean_absolute_difference_as_percent_of_the_mean_size": 22.1, "mean_absolute_difference_in_changes_between_members_as_percent_of_their_mean_size": 4.5}, "DD-RSH-CAM against r²SCAN": {"on_each_member's_sign": {"agree": 3, "disagree": 0}, "on_each_pair's_order": {"agree": 3, "disagree": 0}, "mean_difference": -0.747, "mean_absolute_difference_as_percent_of_the_mean_size": 31.9, "mean_absolute_difference_in_changes_between_members_as_percent_of_their_mean_size": 10.8}}}, {"quantity": "formation energy from the elements at 0 K, with the Fermi level in mid-gap, in eV", "methods_and_checks": ["The guest comes from its element at 0 K, and any atom that it replaces returns to its own, so no compound limits their chemical potentials. The Fermi level is in the middle of HSE06's gap, and each method has its own lowest charge there. The elements have r²SCAN's structures and magnetic orders in each method, but for weak moments and moves worth under 0.05 eV, and any change that r²SCAN found in a larger supercell is added in each. Unless it's noted otherwise, the r²SCAN and rev-vdW-DF2 values are VASP's, shifted by our DFT code's difference from it on single points in r²SCAN. The HSE06 value comes from the same code and supercells as its levels, with no dispersion forces. The rev-vdW-DF2 value comes from single points in VASP on r²SCAN's structures and spins, at each charge within 0.5 eV of the lowest in r²SCAN. HSE06's and rev-vdW-DF2's formation energies haven't been checked against measurements."], "members": [{"member": "PbTiO3 (P4mm)", "note": "The charge in mid-gap is −1 in r²SCAN, −2 in HSE06, 0 in rev-vdW-DF2. HSE06's value rests on elemental Mn and Ti, and a hybrid is poorly suited to a magnetic metal. It has no larger supercell. It was also given starting structures that our other runs suggested, which other members may have lacked.", "r²SCAN": 4.42, "HSE06": 4.21, "rev-vdW-DF2": 4.57}, {"member": "BaTiO3 (P4mm)", "note": "The charge in mid-gap is 0 in r²SCAN, −1 in HSE06, 0 in rev-vdW-DF2. HSE06's value rests on elemental Mn and Ti, and a hybrid is poorly suited to a magnetic metal. The host is probably unstable at 0 K. It has no larger supercell.", "r²SCAN": 4.33, "HSE06": 4.49, "rev-vdW-DF2": 4.41}, {"member": "TiO2 (I4_1/amd)", "note": "HSE06's value rests on elemental Mn and Ti, and a hybrid is poorly suited to a magnetic metal. It was also given starting structures that our other runs suggested, which other members may have lacked.", "r²SCAN": 4.24, "HSE06": 4.66, "rev-vdW-DF2": 4.33}, {"member": "BaTiO3 (R3m)", "note": "The charge in mid-gap is 0 in r²SCAN, −1 in HSE06, 0 in rev-vdW-DF2. HSE06's value rests on elemental Mn and Ti, and a hybrid is poorly suited to a magnetic metal. It has no larger supercell.", "r²SCAN": 4.43, "HSE06": 4.56, "rev-vdW-DF2": 4.5}], "agreement": {"margin": 0.1, "all methods": {"on_each_member's_sign": {"agree": 4, "disagree": 0}, "on_each_pair's_order": {"agree": 0, "disagree": 2, "too_close_to_tell": 4}}, "HSE06 against r²SCAN": {"on_each_member's_sign": {"agree": 4, "disagree": 0}, "on_each_pair's_order": {"agree": 0, "disagree": 1, "too_close_to_tell": 5}, "mean_difference": 0.125, "mean_absolute_difference_as_percent_of_the_mean_size": 5.3, "mean_absolute_difference_in_changes_between_members_as_percent_of_their_mean_size": 290.9}, "rev-vdW-DF2 against r²SCAN": {"on_each_member's_sign": {"agree": 4, "disagree": 0}, "on_each_pair's_order": {"agree": 2, "disagree": 0, "too_close_to_tell": 4}, "mean_difference": 0.0975, "mean_absolute_difference_as_percent_of_the_mean_size": 2.2, "mean_absolute_difference_in_changes_between_members_as_percent_of_their_mean_size": 37.9}}}]}